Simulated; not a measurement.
{"formula": "Y8CoIn3", "space_group": "P6_3mc", "property": "surface energy and work function", "of": {"face": "(1 0 -1 1)", "terminations": ["Y, with 2 Y at 0.91 Å beneath it as cut", "2 In, with 2 Y at 0.15 Å beneath it as cut"]}, "method": {"name": "r²SCAN on a slab", "program": "dft", "known_error": "In our r²SCAN tests on four faces of Fe and Ni, work functions were 0.25 to 1.0 eV too low, and Fe's mean surface energy matched measurement; other magnets' are untested."}, "notes": ["The slab was started in the crystal's magnetic order, and no other was tried at the face.", "The surface stress is rough: in our test on one face of a metal, it went from 0.8 to 1.9 N/m with the mesh and the thickness.", "The moments are sizes, for each element's outermost atoms, however deep those lie. Each is within a sphere whose radius is about 0.4 of its atom's shortest bond, so a change in that bond at the face changes the value by that alone.", "The slab's two sides differ, so its energy and stress are their means, and any pair of numbers is in the order of the terminations.", "The slab is bare and stoichiometric. A learned potential (PET-OMat) chose its cut and starting positions, from which r²SCAN relaxed it, with its middle held. A reconstruction may have been missed, and no other thickness was tried.", "The remaining notes are on the crystal's structure and ground state.", "r²SCAN can give a metal moments that are too large, or that the real one lacks, and can choose the wrong order."], "structure": {"cell": {"a": 10.382, "c": 7.076}, "sites": [["Y", "2a", 0, 0, 0], ["Y", "2b", "1/3", "2/3", 0.0982], ["Y", "6c", 0.177, 0.823, 0.7787], ["Y", "6c", 0.4647, 0.5353, 0.4868], ["Co", "2b", "1/3", "2/3", 0.7117], ["In", "6c", 0.1636, 0.8364, 0.2383]], "relaxed_in": "r²SCAN", "starting_structure": "a calculated one from the Materials Project", "slab": {"atoms": 96, "thickness_A": 11.1, "surface_cell": {"a": 10.38, "b": 22.88, "gamma": 90.0}}}, "values": {"mean_surface_energy_J_per_m2": 1.17, "work_function_eV": [3.41, 3.52], "mean_tensile_surface_stress_averaged_over_directions_N_per_m": 1.1, "outer_atoms_move_out_from_slab_middle_A": [{"Y": -0.17}, {"In": -0.17}], "moment_within_spheres_of_topmost_atoms_μB": [{"Co": 1.32}, {"Co": 1.04}], "their_moment_within_spheres_in_the_crystal_μB": [{"Co": 1.18}, {"Co": 1.17}]}, "ground_state": {"method": "r²SCAN", "program": "dft", "energy_above_hull_meV_per_atom": 0, "magnetic_order": "antiferromagnetic"}, "notes_on_the_results": {"notes": ["The cut breaks 16.0 Y–In (3.08 to 3.83 Å), 12.6 Y–Y (3.33 to 3.74 Å) and 1.7 Y–Co (2.74 to 2.85 Å) bonds per nm², for the two new faces together.", "Another cut of this face gives 1.2 J/m², as the mean of its two sides."]}, "run_times": {"this_property": ["The learned potential PET-OMat, first guess at the structure, which DFT may not use (48 atoms): 10 s on 4 vCPUs (AMD EPYC).", "The learned potential PET-OMat, screening and relaxations of candidate slabs, 4 runs (at most 96 atoms): from 66 s (1 face) to 4.0 min (5 faces) on 16 vCPUs (AMD EPYC), summing to 8.3 min.", "r²SCAN relaxation in a fixed cell, 3 runs (96 atoms, spin-polarised, cell with vacuum): from 16 min to 19 min (both of those: 8 k-points, 6 steps) on 32 vCPUs (AMD EPYC), summing to 51 min.", "r²SCAN relaxation in a fixed cell, 2 runs (48 atoms, 16 k-points, spin-polarised, cell with vacuum, 6 steps): 3.6 to 5.3 min each on 16 vCPUs (AMD EPYC).", "r²SCAN single point, 4 runs (spin-polarised): from 7.7 min (96 atoms, 18 k-points, cell with vacuum) to 12 min (96 atoms, 24 k-points, cell with vacuum) on 32 vCPUs (AMD EPYC), summing to 40 min.", "r²SCAN single point, 4 runs (48 atoms, spin-polarised): from 3.4 min (36 k-points, cell with vacuum) to 15 min (216 k-points) on 16 vCPUs (AMD EPYC), summing to 29 min.", "Together these used 61 vCPU-hours.", "These runs were for 5 cuts of its faces together."]}}